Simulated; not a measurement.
{"material": "Pt₂Si on ZnO(000-1)", "family": "contacts to zinc oxide and gallium oxide", "design": {"semiconductor": "ZnO", "face": "(000-1)", "contact": "Pt2Si"}, "name": "Pt₂Si on ZnO(000-1)", "semiconductor": "ZnO", "semiconductor_face": "(000-1)", "contact": "Pt2Si", "contact_structure": "ThH₂ type", "contact_space_group": "I4/mmm", "spin": "none, so any magnetic order is left out", "terminating_element": null, "segregated_element": null, "method": "Periodic cells of alternating semiconductor and contact, each with two interfaces and its own orientation of the contact, which takes the strain. The learned potential PET-MAD chose each cell's endings and arrangement. Our DFT code then relaxed all but the semiconductor's middle in r²SCAN (PAW, 480 eV). A barrier joins r²SCAN's Fermi level to the bulk's HSE06 band edges through the electrostatic potential in that middle, with spin–orbit coupling in the valence edge. It is the named face's, and the interface energy is the mean of that face's and the opposite one's. The interface energy is against the bulk semiconductor and the strained contact, whose strain energy is the learned potential's, at the chemical potentials given, which are in the middle of any range that is left free, and against the pure element for any added atoms. That with no reservoir has each cell at the potentials that favour it least, of those that the two crystals allow. A relaxation has settled once its forces are under 0.12 eV/Å and the next step promises under 0.03 eV, or once they are under 0.35 eV/Å and two steps have gained under 0.03 eV.", "check_against_measurements": {"summary": "This method failed its comparison with measurements on such contacts. Against published electron barriers of 28 contacts on ZnO and β-Ga₂O₃, it was 0.57 eV off (root mean square), and 0.28 eV too low on average. The difference between two contacts was 0.75 eV off, which is worse than the 0.25 eV of predicting none, as it makes barriers vary with the metal far more than measured ones do. Compounds and interface energies are unchecked. That comparison came before the search was made to favour stoichiometric faces, and a rerun of most of its cases was still worse than predicting none. The calculated gaps of ZnO and β-Ga₂O₃ are only 2.50 and 4.19 eV, against a measured 3.35 (as quoted in Allen's thesis, University of Canterbury, 2008) and 4.88 (as quoted by Mock et al., Physical Review B 96, 245205, 2017), so hole barriers are probably too low. So these values are this method's, and aren't known to be a real contact's.", "properties": {}}, "notes": ["on this polar face the barrier is rough, as the potential's slope in the semiconductor's middle is followed in a straight line to the face", "every interface is clean and at 0 K; the search lets the outer 3 to 4 Å of each crystal mix, which for a reactive metal can take up most or all of the contact, as that may be only 11 Å thick", "the search is short and can miss the lowest arrangement, and the barriers have no image lowering or band bending", "the k-mesh is shifted to leave out the zone's centre, so states at a band's very edge aren't sampled; a negative barrier means that the Fermi level lies in the band, and its size is rough", "VASP supplied the band edges' small steps from the k-mesh to the true extrema, and the spin–orbit shift", "in choosing the cells, any more or less O than a stoichiometric face has was priced at whichever end of the semiconductor's range of chemical potentials favours it least", "the search could add or remove outer atoms, so the element that meets the contact needn't be the one that usually ends this face"], "caution": "Some of these results are doubtful; see the notes after them.", "electron_barrier_eV": 1.16, "hole_barrier_eV": 1.34, "hse06_band_gap_eV": 2.5, "interface_energy_J_per_m2": 0.29, "interface_energy_with_no_reservoir_J_per_m2": 1.28, "values_are": "means over the cells", "cells_without_a_result": 0, "barrier_standard_error_eV": 0.76, "barrier_standard_error_is": "from these cells' scatter", "chemical_potentials_against_the_elements_eV": {"Zn": -1.64, "O": -1.64, "Pt": -0.58, "Si": -1.16}, "cells": [{"contact_face": "(110)", "contact_strains_percent": [-3.2, -5.9], "area_angstrom2": 45.4, "formula": "O44Pt24Si13Zn43", "electron_barrier_eV": 1.92, "hole_barrier_eV": 0.58, "interface_energy_J_per_m2": 0.51, "rough_electron_barrier_at_the_opposite_face_eV": -1.02, "k_mesh": [6, 4, 1], "largest_force_eV_per_angstrom": 0.046, "relaxation_settled": true, "thickest_mixed_layer_angstrom": 0.5, "contact_atoms": 37, "contact_atoms_over_3.6_angstrom_from_the_semiconductors": 20, "structure_from_the_learned_potential": {"lattice_angstrom": [[4.858, 2.805, 0.0], [-6.478, 5.61, 0.0], [0.894, -2.964, 35.364]], "species": ["Si", "Si", "Si", "Pt", "Pt", "Pt", "Pt", "Pt", "Pt", "Si", "Zn", "Zn", "Si", "Zn", "O", "O", "O", "O", "O", "Zn", "Zn", "Zn", "Zn", "O", "O", "O", "O", "O", "Zn", "Zn", "Zn", "Zn", "Zn", "Zn", "Zn", "O", "O", "O", "O", "O", "Zn", "Zn", "Zn", "Zn", "Zn", "O", "O", "O", "O", "O", "Zn", "Zn", "Zn", "Zn", "Zn", "O", "O", "O", "O", "O", "Zn", "Zn", "Zn", "Zn", "Zn", "O", "O", "O", "O", "O", "Zn", "Zn", "Zn", "Zn", "Zn", "O", "O", "O", "O", "O", "Zn", "Zn", "Zn", "Zn", "Zn", "O", "O", "O", "O", "O", "Zn", "Zn", "O", "Zn", "Zn", "O", "O", "O", "Si", "Pt", "Si", "Pt", "Pt", "Pt", "Pt", "Pt", "Si", "Si", "Si", "Pt", "Pt", "Pt", "Pt", "Pt", "Pt", "Si", "Si", "Si", "Pt", "Pt", "Pt", "Pt", "Pt", "Pt"], "cartesian_positions_angstrom": [[-4.005, 5.134, -14.732], [-0.306, 4.141, -14.636], [3.475, 3.314, -14.663], [0.262, 6.085, -13.235], [-2.178, 4.642, -13.064], [-3.511, 7.008, -13.229], [0.545, 0.04, -13.3], [1.576, 3.709, -13.182], [-0.875, 2.328, -12.961], [-1.605, 6.604, -11.873], [0.536, 4.815, -11.12], [2.237, 2.553, -11.047], [-1.637, 2.842, -10.726], [0.085, 0.72, -10.938], [-1.553, 6.895, -10.272], [-3.106, 3.414, -10.12], [-0.448, 3.678, -9.945], [3.257, 4.075, -10.016], [-4.665, 6.534, -10.056], [-3.891, 5.067, -11.17], [-0.038, 3.742, -7.993], [3.239, 3.76, -7.993], [1.653, 0.929, -8.095], [-3.177, 5.604, -7.572], [4.871, 2.797, -7.552], [-0.024, 5.646, -7.557], [1.607, 2.811, -7.512], [-1.647, 2.806, -7.41], [-1.613, 6.568, -8.281], [-3.228, 3.723, -8.081], [-3.223, 5.617, -5.558], [-1.629, 2.81, -5.436], [-0.013, 5.632, -5.541], [0.012, -0.011, -5.539], [1.618, 2.799, -5.498], [1.628, 0.926, -4.937], [-3.259, 3.758, -4.92], [-1.624, 6.547, -4.922], [3.25, 3.726, -4.92], [0.01, 3.763, -4.923], [1.619, 0.935, -2.929], [-3.239, 3.74, -2.929], [-1.619, 6.545, -2.929], [3.239, 3.74, -2.929], [0.0, 3.74, -2.929], [-3.239, 5.61, -2.296], [-1.619, 2.805, -2.296], [0.0, 5.61, -2.296], [0.0, 0.0, -2.296], [1.619, 2.805, -2.296], [-3.239, 5.61, -0.316], [-1.619, 2.805, -0.316], [0.0, 5.61, -0.316], [0.0, 0.0, -0.316], [1.619, 2.805, -0.316], [1.619, 0.935, 0.316], [-3.239, 3.74, 0.316], [-1.619, 6.545, 0.316], [3.239, 3.74, 0.316], [0.0, 3.74, 0.316], [1.619, 0.935, 2.296], [-3.239, 3.74, 2.296], [-1.619, 6.545, 2.296], [3.239, 3.74, 2.296], [0.0, 3.74, 2.296], [-3.239, 5.61, 2.929], [-1.619, 2.805, 2.929], [0.0, 5.61, 2.929], [0.0, 0.0, 2.929], [1.619, 2.805, 2.929], [-3.227, 5.621, 4.903], [-1.616, 2.806, 4.908], [-0.013, 5.601, 4.91], [0.004, -0.022, 4.953], [1.603, 2.803, 4.911], [1.639, 0.938, 5.502], [-3.246, 3.741, 5.514], [-1.614, 6.511, 5.561], [3.222, 3.747, 5.478], [-0.01, 3.743, 5.564], [-3.265, 3.768, 7.461], [3.257, 3.697, 7.467], [-4.858, 6.521, 7.502], [-0.007, 3.749, 7.549], [-1.62, 6.557, 7.592], [-6.469, 5.62, 7.923], [-1.663, 2.793, 8.095], [1.618, 2.804, 8.103], [0.039, 5.616, 8.21], [-3.243, 5.585, 8.21], [-1.828, 2.654, 9.986], [1.651, 2.66, 10.047], [-1.611, 6.796, 10.322], [0.182, 5.873, 10.156], [-3.237, 5.552, 10.18], [3.418, 3.489, 10.392], [1.313, 0.789, 10.49], [0.017, 3.74, 10.482], [-1.666, 8.349, 10.795], [-2.92, 3.818, 11.962], [-0.583, 3.763, 12.025], [-3.942, 6.188, 13.105], [-1.245, 1.83, 13.207], [-1.651, 7.843, 13.2], [1.325, 3.119, 13.297], [-0.166, 5.606, 13.328], [0.685, 1.209, 14.604], [-2.198, 5.875, 14.62], [1.752, 5.042, 14.67], [1.18, 3.11, 16.22], [-1.56, 7.762, 16.17], [-2.617, 4.045, 16.175], [-3.992, 6.369, 16.222], [-0.198, 5.442, 16.196], [-1.24, 1.705, 16.188], [-0.72, 3.57, 17.667], [3.058, 2.637, 17.682], [-4.514, 4.506, 17.677], [-0.188, 5.446, 19.158], [-1.251, 1.698, 19.18], [-3.981, 6.37, 19.21], [1.163, 3.094, 19.2], [-1.544, 7.774, 19.21], [-2.606, 4.047, 19.171]]}, "structure_relaxed_in_r2scan": {"lattice_angstrom": [[4.858, 2.805, 0.0], [-6.478, 5.61, 0.0], [0.892, -2.983, 35.348]], "species": ["Si", "Si", "Si", "Pt", "Pt", "Pt", "Pt", "Pt", "Pt", "Si", "Zn", "Zn", "Si", "Zn", "O", "O", "O", "O", "O", "Zn", "Zn", "Zn", "Zn", "O", "O", "O", "O", "O", "Zn", "Zn", "Zn", "Zn", "Zn", "Zn", "Zn", "O", "O", "O", "O", "O", "Zn", "Zn", "Zn", "Zn", "Zn", "O", "O", "O", "O", "O", "Zn", "Zn", "Zn", "Zn", "Zn", "O", "O", "O", "O", "O", "Zn", "Zn", "Zn", "Zn", "Zn", "O", "O", "O", "O", "O", "Zn", "Zn", "Zn", "Zn", "Zn", "O", "O", "O", "O", "O", "Zn", "Zn", "Zn", "Zn", "Zn", "O", "O", "O", "O", "O", "Zn", "Zn", "O", "Zn", "Zn", "O", "O", "O", "Si", "Pt", "Si", "Pt", "Pt", "Pt", "Pt", "Pt", "Si", "Si", "Si", "Pt", "Pt", "Pt", "Pt", "Pt", "Pt", "Si", "Si", "Si", "Pt", "Pt", "Pt", "Pt", "Pt", "Pt"], "cartesian_positions_angstrom": [[-4.013, 5.162, -14.715], [-0.289, 4.148, -14.62], [3.483, 3.336, -14.65], [0.267, 6.102, -13.236], [-2.177, 4.658, -13.078], [-3.511, 7.026, -13.222], [0.545, 0.058, -13.294], [1.582, 3.725, -13.185], [-0.879, 2.346, -12.931], [-1.606, 6.611, -11.89], [0.517, 4.79, -11.146], [2.207, 2.552, -11.062], [-1.645, 2.823, -10.736], [0.092, 0.723, -10.943], [-1.539, 6.907, -10.281], [-3.123, 3.382, -10.132], [-0.484, 3.692, -9.934], [3.267, 4.061, -10.006], [-4.66, 6.53, -10.05], [-3.887, 5.066, -11.207], [-0.045, 3.737, -8.001], [3.24, 3.755, -8.003], [1.652, 0.92, -8.101], [-3.173, 5.594, -7.573], [4.868, 2.784, -7.546], [-0.028, 5.645, -7.558], [1.604, 2.805, -7.511], [-1.653, 2.8, -7.398], [-1.615, 6.559, -8.312], [-3.228, 3.713, -8.112], [-3.219, 5.613, -5.566], [-1.633, 2.809, -5.433], [-0.015, 5.632, -5.552], [0.012, -0.017, -5.544], [1.617, 2.798, -5.503], [1.629, 0.922, -4.936], [-3.264, 3.757, -4.915], [-1.625, 6.543, -4.917], [3.251, 3.72, -4.916], [0.009, 3.761, -4.921], [1.619, 0.935, -2.929], [-3.239, 3.74, -2.929], [-1.619, 6.545, -2.929], [3.239, 3.74, -2.929], [0.0, 3.74, -2.929], [-3.239, 5.61, -2.296], [-1.619, 2.805, -2.296], [0.0, 5.61, -2.296], [0.0, 0.0, -2.296], [1.619, 2.805, -2.296], [-3.239, 5.61, -0.316], [-1.619, 2.805, -0.316], [0.0, 5.61, -0.316], [0.0, 0.0, -0.316], [1.619, 2.805, -0.316], [1.619, 0.935, 0.316], [-3.239, 3.74, 0.316], [-1.619, 6.545, 0.316], [3.239, 3.74, 0.316], [0.0, 3.74, 0.316], [1.619, 0.935, 2.296], [-3.239, 3.74, 2.296], [-1.619, 6.545, 2.296], [3.239, 3.74, 2.296], [0.0, 3.74, 2.296], [-3.239, 5.61, 2.929], [-1.619, 2.805, 2.929], [0.0, 5.61, 2.929], [0.0, 0.0, 2.929], [1.619, 2.805, 2.929], [-3.225, 5.622, 4.908], [-1.614, 2.807, 4.913], [-0.01, 5.601, 4.915], [0.006, -0.022, 4.967], [1.604, 2.804, 4.915], [1.643, 0.94, 5.495], [-3.245, 3.741, 5.501], [-1.611, 6.508, 5.553], [3.221, 3.748, 5.47], [-0.008, 3.741, 5.559], [-3.262, 3.767, 7.452], [3.255, 3.698, 7.467], [-4.855, 6.523, 7.503], [-0.007, 3.748, 7.546], [-1.615, 6.559, 7.597], [-6.468, 5.622, 7.89], [-1.663, 2.794, 8.095], [1.615, 2.803, 8.111], [0.046, 5.612, 8.201], [-3.241, 5.582, 8.201], [-1.824, 2.644, 9.987], [1.653, 2.664, 10.057], [-1.613, 6.791, 10.293], [0.18, 5.874, 10.144], [-3.237, 5.56, 10.167], [3.429, 3.487, 10.399], [1.319, 0.783, 10.495], [0.002, 3.739, 10.491], [-1.659, 8.333, 10.82], [-2.936, 3.829, 11.958], [-0.601, 3.76, 12.035], [-3.924, 6.221, 13.1], [-1.257, 1.816, 13.217], [-1.623, 7.839, 13.2], [1.304, 3.134, 13.322], [-0.187, 5.592, 13.348], [0.684, 1.22, 14.612], [-2.209, 5.859, 14.621], [1.757, 5.077, 14.66], [1.188, 3.118, 16.233], [-1.554, 7.756, 16.176], [-2.604, 4.053, 16.184], [-3.994, 6.367, 16.235], [-0.184, 5.445, 16.234], [-1.229, 1.71, 16.191], [-0.713, 3.557, 17.687], [3.062, 2.645, 17.684], [-4.504, 4.507, 17.691], [-0.188, 5.446, 19.169], [-1.247, 1.696, 19.212], [-3.967, 6.378, 19.212], [1.168, 3.093, 19.214], [-1.533, 7.778, 19.208], [-2.605, 4.05, 19.183]]}}, {"contact_face": "(001)", "contact_strains_percent": [0.6, -3.2], "area_angstrom2": 45.4, "formula": "O45Pt24Si15Zn42", "electron_barrier_eV": 0.4, "hole_barrier_eV": 2.1, "interface_energy_J_per_m2": 0.08, "rough_electron_barrier_at_the_opposite_face_eV": -0.23, "depth_of_the_deepest_atom_whose_bonding_differs_from_the_bulks_angstrom": 5.1, "k_mesh": [6, 4, 1], "largest_force_eV_per_angstrom": 0.048, "relaxation_settled": true, "thickest_mixed_layer_angstrom": 0.6, "contact_atoms": 39, "contact_atoms_over_3.6_angstrom_from_the_semiconductors": 21, "structure_from_the_learned_potential": {"lattice_angstrom": [[4.858, 2.805, 0.0], [-6.478, 5.61, 0.0], [0.796, -1.589, 36.305]], "species": ["Si", "Si", "Si", "Pt", "Pt", "Pt", "Pt", "Pt", "Pt", "Si", "Si", "Zn", "Si", "O", "O", "O", "O", "Zn", "O", "Zn", "Zn", "O", "Zn", "O", "O", "O", "O", "Zn", "Zn", "Zn", "Zn", "Zn", "Zn", "Zn", "Zn", "O", "O", "O", "O", "O", "Zn", "Zn", "Zn", "Zn", "Zn", "O", "O", "O", "O", "O", "Zn", "Zn", "Zn", "Zn", "Zn", "O", "O", "O", "O", "O", "Zn", "Zn", "Zn", "Zn", "Zn", "O", "O", "O", "O", "O", "Zn", "Zn", "Zn", "Zn", "Zn", "O", "O", "O", "O", "O", "Zn", "Zn", "Zn", "Zn", "Zn", "O", "O", "O", "O", "O", "Zn", "Zn", "Zn", "Zn", "O", "O", "O", "O", "O", "Si", "Si", "Si", "Pt", "Pt", "Pt", "Pt", "Pt", "Pt", "Si", "Si", "Si", "Pt", "Pt", "Pt", "Pt", "Pt", "Pt", "Si", "Si", "Si", "Pt", "Pt", "Pt", "Pt", "Pt", "Pt"], "cartesian_positions_angstrom": [[-2.434, 2.584, -15.126], [1.375, 1.451, -15.08], [-1.424, 6.257, -14.994], [-0.531, 2.049, -13.694], [1.904, 3.418, -13.778], [0.529, 5.812, -13.608], [-1.946, 4.356, -13.405], [-5.716, 5.28, -13.411], [-3.337, 6.619, -13.105], [0.128, 3.898, -12.35], [3.674, 3.143, -12.219], [-0.42, 6.571, -11.36], [-3.358, 5.915, -10.814], [0.154, 3.81, -10.716], [3.294, 3.744, -10.753], [-3.617, 4.309, -10.381], [-1.898, 6.316, -10.137], [-1.873, 3.061, -10.801], [-4.555, 6.69, -9.997], [1.703, 2.997, -9.891], [-1.766, 6.578, -8.175], [-1.835, 2.9, -8.869], [-4.952, 6.521, -8.046], [1.538, 2.952, -7.81], [-0.127, 5.632, -7.563], [-1.743, 8.448, -7.542], [-3.332, 5.584, -7.487], [-3.468, 3.803, -8.321], [3.211, 4.11, -7.687], [-0.383, 3.687, -7.73], [-3.227, 5.58, -5.512], [-1.592, 2.803, -5.662], [0.017, 5.656, -5.542], [-0.014, -0.01, -5.522], [1.591, 2.821, -5.498], [1.61, 0.95, -4.963], [-3.211, 3.723, -4.909], [-1.62, 6.548, -4.926], [3.216, 3.72, -4.911], [0.01, 3.78, -4.911], [1.619, 0.935, -2.929], [-3.239, 3.74, -2.929], [-1.619, 6.545, -2.929], [3.239, 3.74, -2.929], [0.0, 3.74, -2.929], [-3.239, 5.61, -2.296], [-1.619, 2.805, -2.296], [0.0, 5.61, -2.296], [0.0, 0.0, -2.296], [1.619, 2.805, -2.296], [-3.239, 5.61, -0.316], [-1.619, 2.805, -0.316], [0.0, 5.61, -0.316], [0.0, 0.0, -0.316], [1.619, 2.805, -0.316], [1.619, 0.935, 0.316], [-3.239, 3.74, 0.316], [-1.619, 6.545, 0.316], [3.239, 3.74, 0.316], [0.0, 3.74, 0.316], [1.619, 0.935, 2.296], [-3.239, 3.74, 2.296], [-1.619, 6.545, 2.296], [3.239, 3.74, 2.296], [0.0, 3.74, 2.296], [-3.239, 5.61, 2.929], [-1.619, 2.805, 2.929], [0.0, 5.61, 2.929], [0.0, 0.0, 2.929], [1.619, 2.805, 2.929], [-3.233, 5.597, 4.901], [-1.624, 2.804, 4.899], [-0.005, 5.616, 4.9], [-0.001, -0.008, 4.9], [1.616, 2.8, 4.933], [1.626, 0.903, 5.512], [-3.245, 3.734, 5.57], [-1.625, 6.538, 5.569], [3.257, 3.748, 5.512], [-0.022, 3.758, 5.512], [-1.636, 6.546, 7.524], [-3.24, 3.714, 7.526], [0.027, 3.714, 7.492], [1.618, 0.963, 7.492], [3.216, 3.722, 7.497], [1.622, 2.801, 7.929], [-6.463, 5.605, 8.173], [-1.612, 2.812, 8.177], [-3.246, 5.58, 8.208], [-0.025, 5.61, 8.211], [-0.035, 0.188, 10.09], [-3.351, 5.742, 10.109], [-1.464, 2.66, 10.093], [0.071, 5.424, 10.11], [2.985, 3.58, 10.562], [1.574, 1.238, 10.612], [0.252, 3.527, 10.614], [-1.611, 6.622, 10.793], [-3.159, 3.693, 10.792], [1.656, 2.811, 11.199], [-1.81, 6.912, 12.44], [-3.015, 3.383, 12.441], [2.618, 1.869, 13.479], [1.307, 4.131, 13.477], [0.248, 0.482, 13.635], [-1.079, 2.774, 13.638], [-2.452, 5.154, 13.851], [0.001, 6.515, 13.853], [3.19, 3.709, 15.098], [-4.407, 5.692, 15.219], [-0.51, 4.558, 15.219], [-0.026, 6.529, 16.725], [2.68, 1.872, 16.699], [-1.11, 2.772, 16.724], [0.227, 0.459, 16.733], [1.344, 4.191, 16.703], [-2.456, 5.125, 16.728], [-1.913, 6.99, 18.209], [0.79, 2.337, 18.212], [-2.994, 3.26, 18.219], [-2.451, 5.121, 19.753], [0.255, 0.456, 19.699], [1.315, 4.198, 19.735], [2.679, 1.852, 19.678], [-1.094, 2.814, 19.721], [-0.039, 6.507, 19.715]]}, "structure_relaxed_in_r2scan": {"lattice_angstrom": [[4.858, 2.805, 0.0], [-6.478, 5.61, 0.0], [0.779, -1.584, 36.26]], "species": ["Si", "Si", "Si", "Pt", "Pt", "Pt", "Pt", "Pt", "Pt", "Si", "Si", "Zn", "Si", "O", "O", "O", "O", "Zn", "O", "Zn", "Zn", "O", "Zn", "O", "O", "O", "O", "Zn", "Zn", "Zn", "Zn", "Zn", "Zn", "Zn", "Zn", "O", "O", "O", "O", "O", "Zn", "Zn", "Zn", "Zn", "Zn", "O", "O", "O", "O", "O", "Zn", "Zn", "Zn", "Zn", "Zn", "O", "O", "O", "O", "O", "Zn", "Zn", "Zn", "Zn", "Zn", "O", "O", "O", "O", "O", "Zn", "Zn", "Zn", "Zn", "Zn", "O", "O", "O", "O", "O", "Zn", "Zn", "Zn", "Zn", "Zn", "O", "O", "O", "O", "O", "Zn", "Zn", "Zn", "Zn", "O", "O", "O", "O", "O", "Si", "Si", "Si", "Pt", "Pt", "Pt", "Pt", "Pt", "Pt", "Si", "Si", "Si", "Pt", "Pt", "Pt", "Pt", "Pt", "Pt", "Si", "Si", "Si", "Pt", "Pt", "Pt", "Pt", "Pt", "Pt"], "cartesian_positions_angstrom": [[-2.429, 2.585, -15.103], [1.397, 1.454, -15.049], [-1.436, 6.237, -14.962], [-0.53, 2.058, -13.684], [1.904, 3.424, -13.762], [0.529, 5.812, -13.603], [-1.946, 4.35, -13.376], [-5.733, 5.281, -13.454], [-3.342, 6.614, -13.109], [0.13, 3.913, -12.339], [3.689, 3.135, -12.228], [-0.455, 6.62, -11.386], [-3.372, 5.92, -10.827], [0.184, 3.836, -10.718], [3.325, 3.727, -10.762], [-3.656, 4.321, -10.406], [-1.909, 6.306, -10.15], [-1.883, 3.056, -10.839], [-4.565, 6.703, -10.015], [1.727, 3.013, -9.892], [-1.774, 6.564, -8.187], [-1.862, 2.898, -8.913], [-4.954, 6.515, -8.065], [1.55, 2.952, -7.83], [-0.13, 5.623, -7.582], [-1.745, 8.434, -7.552], [-3.34, 5.572, -7.493], [-3.481, 3.8, -8.36], [3.222, 4.135, -7.68], [-0.398, 3.664, -7.741], [-3.223, 5.58, -5.521], [-1.591, 2.8, -5.635], [0.019, 5.648, -5.564], [-0.018, -0.009, -5.534], [1.585, 2.82, -5.514], [1.612, 0.947, -4.954], [-3.21, 3.721, -4.904], [-1.615, 6.547, -4.917], [3.214, 3.702, -4.892], [0.016, 3.783, -4.891], [1.619, 0.935, -2.929], [-3.239, 3.74, -2.929], [-1.619, 6.545, -2.929], [3.239, 3.74, -2.929], [0.0, 3.74, -2.929], [-3.239, 5.61, -2.296], [-1.619, 2.805, -2.296], [0.0, 5.61, -2.296], [0.0, 0.0, -2.296], [1.619, 2.805, -2.296], [-3.239, 5.61, -0.316], [-1.619, 2.805, -0.316], [0.0, 5.61, -0.316], [0.0, 0.0, -0.316], [1.619, 2.805, -0.316], [1.619, 0.935, 0.316], [-3.239, 3.74, 0.316], [-1.619, 6.545, 0.316], [3.239, 3.74, 0.316], [0.0, 3.74, 0.316], [1.619, 0.935, 2.296], [-3.239, 3.74, 2.296], [-1.619, 6.545, 2.296], [3.239, 3.74, 2.296], [0.0, 3.74, 2.296], [-3.239, 5.61, 2.929], [-1.619, 2.805, 2.929], [0.0, 5.61, 2.929], [0.0, 0.0, 2.929], [1.619, 2.805, 2.929], [-3.231, 5.596, 4.904], [-1.624, 2.805, 4.902], [-0.005, 5.618, 4.903], [0.001, -0.009, 4.902], [1.616, 2.8, 4.948], [1.628, 0.898, 5.509], [-3.246, 3.733, 5.575], [-1.625, 6.537, 5.573], [3.261, 3.75, 5.506], [-0.025, 3.761, 5.51], [-1.634, 6.543, 7.536], [-3.242, 3.715, 7.538], [0.022, 3.721, 7.502], [1.621, 0.955, 7.502], [3.222, 3.724, 7.501], [1.622, 2.801, 7.885], [-6.465, 5.603, 8.175], [-1.612, 2.809, 8.179], [-3.243, 5.579, 8.222], [-0.023, 5.61, 8.228], [-0.044, 0.195, 10.096], [-3.356, 5.749, 10.13], [-1.462, 2.652, 10.1], [0.071, 5.419, 10.136], [2.971, 3.574, 10.542], [1.564, 1.239, 10.596], [0.248, 3.52, 10.608], [-1.608, 6.625, 10.796], [-3.154, 3.7, 10.79], [1.654, 2.806, 11.224], [-1.811, 6.919, 12.443], [-3.005, 3.389, 12.439], [2.612, 1.866, 13.466], [1.309, 4.136, 13.458], [0.238, 0.471, 13.635], [-1.086, 2.776, 13.633], [-2.451, 5.159, 13.832], [0.008, 6.516, 13.829], [3.183, 3.703, 15.079], [-4.41, 5.688, 15.195], [-0.509, 4.562, 15.196], [-0.024, 6.528, 16.691], [2.68, 1.87, 16.66], [-1.112, 2.768, 16.688], [0.225, 0.455, 16.712], [1.344, 4.187, 16.675], [-2.453, 5.123, 16.71], [-1.906, 6.985, 18.19], [0.785, 2.331, 18.189], [-3.002, 3.255, 18.197], [-2.461, 5.118, 19.73], [0.256, 0.457, 19.677], [1.31, 4.196, 19.701], [2.682, 1.852, 19.651], [-1.098, 2.816, 19.714], [-0.045, 6.503, 19.715]]}}], "notes_on_the_results": {"notes": ["at hole barriers under 0.90 eV the Fermi level is inside r²SCAN's own valence band, whose holes may hold the barrier up", "the search could add or remove atoms at the chemical potentials given, as if from a reservoir, and the interface energy includes what that gained; had the two crystals been their only source, with pure elements left over, the same cells would give 1.28 J/m², or less if those elements reacted in turn", "the learned potential has this contact's own cell up to 4% from r²SCAN's, so its choice of cells, and the strain energy that the interface energy rests on, are less sure"]}, "run_times": ["structure search with the learned potential PET-MAD, 2 runs (124 to 126 atoms): 441 to 520 s each on 16 vCPUs (AMD EPYC).", "r²SCAN relaxation in our DFT code, 2 runs (124 to 126 atoms): 151 to 168 s each on 16 vCPUs (AMD EPYC, Intel Xeon).", "r²SCAN single point in our DFT code (124 atoms): 513 s on 16 vCPUs (AMD EPYC).", "r²SCAN single point in our DFT code (126 atoms): 221 s on 16 vCPUs (Intel Xeon)."]}